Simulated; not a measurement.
{"formula": "MgHg2Cd2Se5", "space_group": "I-4m2", "property": "vacancy", "of": {"defect": "Se vacancy", "site": ["Se", "2c", 0, 0.5, 0.25], "charge": 0}, "method": {"name": "r²SCAN+rVV10 supercell, relaxed in a fixed cell", "program": "dft", "known_error": "In 25 pure metals the vacancy's energy was 0.3 eV from the measured one on average and up to 1.1 eV off, and five vacancies other than O's in compounds with a gap were 0.2 to 1.1 eV too low; no alloy or metallic compound was checked, and of magnetic compounds only two oxides, whose O vacancies were 0.3 and 0.9 eV too high."}, "notes": ["It is in a supercell of 90 atoms that repeats every 12.9 Å.", "In the compound the chemical potential of Se is at most its element's, and wherever it is lower, the vacancy costs less by as much.", "Only the neutral defect was calculated, though in a crystal with a gap a charged one may cost less.", "An element's sites are numbered in the order in which the structure lists them.", "The values leave out spin–orbit coupling.", "The remaining notes are on the crystal's structure and ground state.", "Without spin–orbit coupling, a narrow gap in r²SCAN+rVV10 of a compound of Sb, Te, Hg or Tl can be too wide as well as too narrow."], "values": {"formation_energy_with_its_atom_put_in_its_element_eV": 1.52, "the_same_with_no_atom_moved_eV": 2.43, "element_as": "trigonal Se (space group P3_121)", "change_of_net_moment_muB": 0.0}, "structure": {"cell": {"a": 4.307, "c": 30.334}, "sites": [["Mg", "2a", 0, 0, 0], ["Hg", "4e", 0, 0, 0.1987], ["Cd", "4e", 0, 0, 0.403], ["Se", "2c", 0, 0.5, 0.25], ["Se", "4f", 0, 0.5, 0.0463], ["Se", "4f", 0, 0.5, 0.6473]], "relaxed_in": "r²SCAN+rVV10", "starting_structure": "a calculated one, made by putting other elements into a structure from the Materials Project or the Crystallography Open Database and relaxing it with the learned potential PET-OMat"}, "ground_state": {"method": "r²SCAN+rVV10", "program": "dft", "energy_above_hull_meV_per_atom": 19, "magnetic_order": "none"}, "notes_on_the_results": {"notes": ["Of the sites that DFT relaxed, the cheapest is Se1. In the unrelaxed cell, electrons or holes crowd the bands, for which our own rough estimate has taken 0.51 eV off. Without such corrections, relaxing gains 1.42 eV.", "Relaxing moves the nearest atoms: 4 Hg by between 0.98 Å inwards and 0.59 Å outwards. The only distance that shortens by 0.4 Å or more, to under 3.6 Å, is Hg–Hg, from 4.35 to 2.70 Å.", "The crystal's gap in r²SCAN+rVV10 is 0.50 eV, and the vacancy leaves no level deep in it, and no free electrons or holes. Its filled levels lie in the valence band or near it, so any electrons that it frees lie that low, which doesn't rule out a deep donor.", "A learned potential (PET-OMat) gave DFT its first guesses. It also pushed the atoms around this vacancy to look for other minima, and the lowest that it reached in that way led DFT to the form that counts. Such a search can miss a still lower one. Also relaxed: Se3 from a pushed guess, 0.34 eV higher (its largest move is Hg's 1.73 Å and its shortest new contact is Cd–Hg at 3.03 Å); Se1 from its first guess, 0.38 eV higher (its largest move is Hg's 0.74 Å and its shortest new contact is Hg–Hg at 3.12 Å); Se3 from its first guess, 0.54 eV higher (its largest move is Hg's 1.00 Å and its shortest new contact is Hg–Hg at 2.76 Å). A further site was relaxed only with that potential, which puts Se2 higher, though it can misrank them."]}, "run_times": {"this_property": ["The learned potential PET-OMat, relaxations of a supercell with a vacancy (89 atoms, 3 defect positions): 87 s on 16 vCPUs (AMD EPYC).", "r²SCAN+rVV10 relaxation in a fixed cell, 7 runs (9 k-points): from 68 s (89 atoms, 5 steps) to 5.6 min (89 atoms, 7 steps) on 16 vCPUs, summing to 21 min.", "r²SCAN+rVV10 single point, 7 runs (89 atoms, 9 k-points, spin-polarised): 67 s to 4.3 min each on 16 vCPUs, summing to 18 min.", "r²SCAN+rVV10 single point, 6 runs (89 atoms): from 6 s (16 k-points) to 8 s (9 k-points, spin-polarised) on one H100 GPU, summing to 43 s.", "r²SCAN+rVV10 single point, 3 runs: from 22 s (10 atoms, 81 k-points) to 4.0 min (89 atoms, 9 k-points) on 4 vCPUs (Intel Xeon), summing to 7.4 min.", "Together these used 11 vCPU-hours and 43 s of an H100.", "Its runs, timed or not, include those on the perfect crystal, but not any shared ones behind its element's energy."]}}